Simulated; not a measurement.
{"formula": "Zr2Fe2In", "space_group": "Cmmm", "property": "orbital make-up of the electronic states", "method": {"name": "r²SCAN, with Löwdin's projections of the states", "program": "our DFT code", "known_error": "In our tests on 61 crystals, our DFT code and VASP agreed within 0.05 eV on a centre and 1 point on a share nine times in ten, but another choice of orbitals often changes a share by 10 to 60% of itself, and typically moves a centre by 0.1 eV, or by 0.3 for an early metal's d and 0.7 for a metal's p."}, "notes": ["Our DFT code projects the states on free atoms' orbitals, made orthogonal by Löwdin's method, and our own script averages over energy, so counts and shares are approximate.", "A shell's centre is the mean energy of the middle 80% of its filled states, over all its element's atoms, and its marks are the means around their 10% and 90% points. Its count includes its share of the bonds, so a formally empty shell has one too.", "Energies are from the Fermi level, and states are counted down to −12 eV, or −17 for Zr 4d, In 5s and In 5p. A shell may have gaps between its marks, so its centre is a mean and needn't be a level. Weight in a distant band can pull a mark far out, and the centre too.", "Densities of states are of both spins, and are converged to about 5%, except beside narrow peaks and in dips. Those at the Fermi level are averaged over about 0.1 eV, so beside a steep edge they take in its tail.", "The rest of the states lies in shells that aren't named, such as most elements' outer s, or in no orbital, as between the atoms. Most metals' empty p shells aren't projected on, so their neighbours' counts and shares take in part of that weight.", "These states are calculated without spin–orbit coupling, which would split In 5p.", "The remaining notes are on the crystal's structure and ground state.", "r²SCAN puts the magnetic metals Cr, Fe and Co too low in energy beside many of their compounds, so one that has been made can seem unstable, most of all where that element is among its competing phases.", "r²SCAN can give a metal moments that are too large, or that the real one lacks, and can choose the wrong order."], "caution": "The crystal's structure or ground state is in some doubt; see the notes after the results.", "structure": {"cell": {"a": 3.695, "b": 14.007, "c": 3.526}, "sites": [["Zr", "4i", 0, 0.1361, 0], ["Fe", "4j", 0, 0.301, 0.5], ["In", "2c", 0.5, 0, 0.5]], "relaxed_in": "r²SCAN", "starting_structure": "a calculated one from the Alexandria database"}, "values": {"filled_shells": {"Zr 4d": {"electrons_per_atom": 3.1, "centre_eV": -2.16, "lower_mark_eV": -4.5, "upper_mark_eV": -0.5}, "Fe 3d": {"electrons_per_atom": 6.8, "centre_eV": -2.52, "lower_mark_eV": -4.0, "upper_mark_eV": -0.9}, "In 5s": {"electrons_per_atom": 1.2, "centre_eV": -6.04, "lower_mark_eV": -7.8, "upper_mark_eV": -2.9}, "In 5p": {"electrons_per_atom": 2.4, "centre_eV": -2.49, "lower_mark_eV": -5.5, "upper_mark_eV": -0.7}}, "states_at_the_fermi_level_per_eV_per_atom": 0.58, "mean_states_per_eV_per_atom_in_ranges_from_the_fermi_level": {"−1.5 to 0 eV": 0.88, "−0.3 to 0 eV": 0.61, "0 to 0.3 eV": 0.59, "0 to 1.5 eV": 0.86}, "shares_at_the_fermi_level_percent": {"Zr 4d": 47, "Fe 3d": 34, "In 5p": 8, "In 5s": 1, "the rest": 10}, "states_at_the_fermi_level_per_eV_per_atom_of_its_element": {"Zr 4d": 0.69, "Fe 3d": 0.5, "In 5s": 0.026, "In 5p": 0.23}}, "ground_state": {"method": "r²SCAN", "program": "our DFT code", "energy_above_hull_meV_per_atom": 128, "magnetic_order": "antiferromagnetic", "kind_of_order_is_decided_in_this_method": false}, "notes_on_the_results": {"notes": ["Within 1.5 eV of the Fermi level the density of states, per eV and atom and averaged over about 0.1 eV, is highest (1.40) at −1.45 eV. Within 1.5 eV of the Fermi level it is lowest (0.57) at +0.10 eV.", "The remaining notes are on the crystal's structure and ground state.", "Another structure of this formula, one built by analogy with a form of Zr₂Ni₂In, in space group P4/mbm, lies 8 meV per atom below the crystal.", "The magnetic order is undecided, since the lowest states are too close to rank with confidence."]}, "run_times": {"this_property": ["Our DFT code, r²SCAN single point with density of states (10 atoms, 300 k-points, 1,710-point k-mesh for the density of states, spin-polarised): 81 s on 16 vCPUs (Intel Xeon)."]}}